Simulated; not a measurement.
{"formula": "Co4NiRhIr2", "space_group": "P4/mmm", "property": "electric field gradients and quadrupole couplings", "method": {"name": "r²SCAN", "program": "dft", "known_error": "In our tests on 74 crystals, none a known magnet or with a U, 83 quadrupole couplings lay typically 10% from the measured ones, but small ones can be far off, and in four salts with nearly degenerate d orbitals Fe's Mössbauer splittings were mostly 1.6 to 3 times too large."}, "notes": ["Spin–orbit coupling is left out, which can move the gradients at and beside Ir. In our tests it moved some heavy elements' by next to nothing, and Bi's in Bi₂Se₃ by over half.", "The gradients are those of the magnetic state, whose order, uneven filling of the orbitals or slight distortion can give a site a gradient or an asymmetry that the structure's symmetry forbids. An NQR line leaves out the hyperfine field of that order, which would split it.", "The remaining notes are on the crystal's structure and ground state.", "r²SCAN puts the magnetic metals Cr, Fe and Co too low in energy beside many of their compounds, so one that has been made can seem unstable, most of all where that element is among its competing phases.", "The magnetic orders were compared without spin–orbit coupling, which is strong on Rh and Ir, and can change which is lowest.", "r²SCAN can give a metal moments that are too large, or that the real one lacks, and can choose the wrong order."], "caution": "Some of these results are doubtful; see the notes after them.", "values": {"sites": null}, "structure": {"cell": {"a": 3.727, "c": 7.146}, "sites": [["Co", "4i", 0, 0.5, 0.2447], ["Ni", "1a", 0, 0, 0], ["Rh", "1d", 0.5, 0.5, 0.5], ["Ir", "1b", 0, 0, 0.5], ["Ir", "1c", 0.5, 0.5, 0]], "relaxed_in": "r²SCAN", "starting_structure": "a calculated one from the Alexandria database"}, "ground_state": {"method": "r²SCAN", "program": "dft", "energy_above_hull_meV_per_atom": 59, "magnetic_order": "ferromagnetic"}, "notes_on_the_results": {"notes": ["The gradients are for atoms at rest. Vzz is the tensor's principal value of largest size, in 10²¹ V/m², and η its asymmetry. C_Q is the size of eQVzz/h, for ¹⁹¹Ir, which has spin 3/2 and Q = +816 mb (Stone, IAEA, INDC(NDS)-0833, 2021). A site's number counts its element's sites in the structure's order. None is given as a value, since a gradient at Ir didn't settle.", "At Ir1, Vzz = +3.83 along c and η = 0, so ¹⁹¹Ir has C_Q = 75.6 MHz and its NQR line at 37.8 MHz.", "The gradient at Ir2 didn't settle, since its Vzz of about +0.13 changes by 0.23 on a coarser mesh of k-points.", "By Löwdin's projections, Ir1's d orbitals hold 8.08 electrons, and dxy + dx²−y² − (dxz + dyz)/2 − dz² is −0.08, with z along the axis of Vzz. These counts move charge from anions to cations, so they compare only between sites with like neighbours, and to about 0.03 electron. A positive imbalance makes Vzz more positive, but uneven p orbitals, which aren't counted, often outweigh it.", "Vzz at other sites: Co +1.04, Ni +1.77, Rh +1.91.", "At another element's site that isn't called unsure, a coarser mesh of k-points may change the gradient by up to a quarter, or by 0.04 × 10²¹ V/m² where it is small."]}, "run_times": {"this_property": ["r²SCAN single point with electric field gradients, 2 runs (8 atoms, spin-polarised, 800 eV cutoff): 94 s (3,872 k-points) and 2.6 min (1,960 k-points) on 16 vCPUs.", "r²SCAN single point (8 atoms, 968 k-points, spin-polarised): 3.2 min on 4 vCPUs (Intel Xeon).", "Together these used 79 vCPU-minutes."]}}